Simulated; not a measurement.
{"about": "The threshold displacement energy is the least kinetic energy that one atom of a crystal has to be given for a defect to be left behind. It decides which ions and electrons damage the crystal in plasma etching, ion implantation and electron microscopy, and it depends strongly on the direction of the kick.", "case": "Ga, bonded to 4 As, in InGaAs2 (CuAu-ordered zinc blende structure), kicked in one direction (about 3° off [1 1 1], 5° from pointing at a bonded neighbour)", "series": ["Displacing Ga, bonded to 4 As, in InGaAs2 (CuAu-ordered zinc blende structure), as the kick's direction (indexed in pseudo-cubic axes) changes", "Displacing an atom X, bonded to 4 Z, in crystals AXZ2 of the CuAu-ordered zinc blende structure, with the kick's direction fixed (about 3° off [1 1 1], 5° from pointing at a bonded neighbour), as the crystal changes"], "method": "Born–Oppenheimer molecular dynamics in r²SCAN, in VASP (plane waves to 300 eV, the PAW files In_d_GW, Ga, As, one mean-value k-point, no spin, and Gaussian smearing of 0.1 eV), in a cell of 144 atoms at the lattice constants of r²SCAN. One atom of the relaxed crystal is given the kick, and our own velocity Verlet integrator moves the atoms on VASP's forces. Friction on the half of the atoms that lie farthest from the kick stands in for the rest of the crystal. A trajectory ends once every atom is back on a site of its own element, though not necessarily its first one, or once the damage has stopped changing. What is left is then relaxed, and counts as damage if an atom is still out of place and the cell lies over 0.5 eV above the perfect one. The kick is raised in strides of 20%, or more while no atom gets far, and the first stride that leaves damage is halved. Where an atom first went over 1.8 bonds and came back, at under two thirds of the threshold, the kicks 9.5% on either side are tried too. This ordered crystal stands in for the alloy in chips, which is random.", "limits": "The nuclei are classical and start at rest, with no thermal or zero-point motion, which would blur the threshold. The electrons stay in their lowest state without spin, so excited states and doping play no part. The cell as a whole is neutral, though a vacancy and an interstitial in it can take opposite charges. Damage counts as lasting if it's still there at the end, however small the barrier to its healing, so much of it may not survive at room temperature. A stronger kick doesn't always leave more damage, and a narrow window of damage can be missed between the kicks that were tried, or below them.", "tests_of_the_method": "The cell's size, the friction and the rules for ending a trajectory were tested without DFT, on 180 thresholds in eight classical models of Si, diamond, SiC, GaN, CdTe, quartz and MgO, against longer runs in cells of about 4,000 atoms with no friction, and with the damage relaxed in both. Of the thresholds for any damage, 60% were the same and 86% within 20%, but 8% differed by over a factor of 1.5, and those for a vacancy and an interstitial did about as well. In the same models a search in steps of 9.5% found a lower window of damage in a tenth of the cases, a median 30% lower. The PAW files' errors at short range are from two free atoms' energy in r²SCAN, in VASP at 400 eV, less that with all electrons, in PySCF. Of 24 relaxed vacancy–interstitial pairs that were drawn at random (in Al2O3, AlN, GaAs, Ge, MgO, Si3N4, SiC, SiGe, SiO2), and run for 0.5 ps at about 250 K, 24 lasted. ", "lab_check": "In tetrahedral semiconductors this method passed its check against measurements. It sets r²SCAN's least threshold for a vacancy and an interstitial, over 10 to 16 directions, against one study's least threshold for each atom, as measured by irradiation with electrons: Si in Si, 10.4 against 12.9 eV (−19%, Loferski and Rappaport, Phys. Rev. 111, 432 (1958)); Ge in Ge, 9.52 against 14.5 eV (−34%, Loferski and Rappaport, Phys. Rev. 111, 432 (1958)); C in diamond, 31.1 against 35 eV (−11%, Phys. Rev. B 14, 3690 (1976)); C in SiC (3C), 18 against 21 eV (−14%, Limoge, C. R. Physique 9, 370 (2008)); As in GaAs, 10.4 against 10 eV (+4%, Barry et al., IEEE Trans. Nucl. Sci. 37, 1726 (1990)); P in InP, 10.4 against 8 eV (+30%, Massarani and Bourgoin, Phys. Rev. B 34, 2470 (1986)); Ga in GaN, 23.7 against 19 eV (+25%, IEEE Trans. Nucl. Sci. (2002)). The median error is 19%, against a pass mark of 25%. Of the 13 pairs whose measured values differ by a factor of 1.5 or more, 11 are in the right order, against a mark of 80%, and the error in their log ratios is 32% of those ratios' size, against a mark of 50%. Our rule for an empty site was changed after InP's first results had been seen. That is 7 of the 14 atoms that were planned, and the rest were left out for their cost and their little use in chips. Indium in InP wasn't among them, as its two measurements disagree (3 to 4 eV, and 6.7), but our 10.4 eV is at least 55% over both, and with 6.7 the pairs' order would just miss its mark. Our damage may be among any element and has to last only a picosecond or less, whereas a measurement is put down to one element, and sees only defects that last far longer.", "crystal_in_r²SCAN": {"name": "InGaAs2 (CuAu-ordered zinc blende structure)", "axes_in_which_directions_are_indexed_Å": {"a": [4.153, 4.153, 0.0], "b": [-4.153, 4.153, 0.0], "c": [0.0, 0.0, 5.921]}, "volume_per_atom_Å³": 25.53, "masses_Da": {"In": 114.82, "Ga": 69.72, "As": 74.92}, "shortest_distance_between_the_supercell's_images_Å": 17.2, "the_struck_atom's_bonds_Å": {"As": [2.48, 2.48, 2.48, 2.48]}, "the_struck_atom's_Bader_charge": 0.68, "mean_Bader_charges": {"In": 0.78, "Ga": 0.68, "As": -0.73}}, "direction": {"name": "about 3° off [1 1 1], 5° from pointing at a bonded neighbour", "unit_vector": [0.036, 0.791, 0.611], "atoms_near_its_line": [{"element": "As", "ahead_Å": 2.47, "aside_Å": 0.21}, {"element": "In", "ahead_Å": 3.38, "aside_Å": 2.45}, {"element": "In", "ahead_Å": 3.53, "aside_Å": 2.23}]}, "threshold_displacement_energy_in_r²SCAN": {"for_any_lasting_damage": {"eV": 12.5, "between_eV": [11.9, 13.1]}, "for_a_vacancy_and_an_interstitial": {"eV": 15.0, "between_eV": [14.3, 15.7]}, "about": "Each is the middle of the two kicks that it lies between. The second needs an empty site: one that is left over when as many sites as possible are each given an atom of their own, within 0.8 of their shortest bond, or 0.65 for an atom of another element that has a nearer site. The second is usually sought up to three times the first, or 153 eV. The first also counts switched bonds and swapped atoms, if they cost over 0.5 eV. Either counts damage among any of the crystal's elements, and not only the struck one."}, "kicks_tried_in_r²SCAN": [{"kick_eV": 6.91, "outcome": "no damage: the crystal healed", "farthest_move_of_the_struck_atom_Å": 0.94, "most_kinetic_energy_of_another_atom_eV": 4.7, "fs": 257, "steps": 50, "drift_in_energy_as_percent_of_the_kick": -0.1}, {"kick_eV": 8.29, "outcome": "no damage: the crystal healed", "farthest_move_of_the_struck_atom_Å": 0.89, "most_kinetic_energy_of_another_atom_eV": 5.9, "fs": 270, "steps": 56, "drift_in_energy_as_percent_of_the_kick": -0.3}, {"kick_eV": 9.95, "outcome": "no damage: the crystal healed", "farthest_move_of_the_struck_atom_Å": 0.94, "most_kinetic_energy_of_another_atom_eV": 7.2, "fs": 456, "steps": 87, "drift_in_energy_as_percent_of_the_kick": 0.1}, {"kick_eV": 11.9, "outcome": "no damage: the crystal healed", "farthest_move_of_the_struck_atom_Å": 0.99, "most_kinetic_energy_of_another_atom_eV": 8.9, "fs": 601, "steps": 104, "drift_in_energy_as_percent_of_the_kick": -0.2}, {"kick_eV": 13.1, "outcome": "damage with no empty site (atoms between sites or sharing one: 1 As and 1 Ga)", "farthest_move_of_the_struck_atom_Å": 1.02, "most_kinetic_energy_of_another_atom_eV": 9.9, "stored_energy_eV": 3.52, "fs": 1247, "steps": 193, "drift_in_energy_as_percent_of_the_kick": -1.9}, {"kick_eV": 14.3, "outcome": "damage with no empty site (atoms on another element's site: 1 As and 1 Ga)", "farthest_move_of_the_struck_atom_Å": 1.05, "most_kinetic_energy_of_another_atom_eV": 11.0, "stored_energy_eV": 2.74, "fs": 1432, "steps": 222, "drift_in_energy_as_percent_of_the_kick": -1.3}, {"kick_eV": 15.7, "outcome": "damage (empty sites: 1 As; atoms between sites or sharing one: 1 As and 1 Ga)", "farthest_move_of_the_struck_atom_Å": 1.07, "most_kinetic_energy_of_another_atom_eV": 12.2, "stored_energy_eV": 5.38, "fs": 819, "steps": 145, "drift_in_energy_as_percent_of_the_kick": -1.5}, {"kick_eV": 17.2, "outcome": "damage (empty sites: 1 As; atoms between sites or sharing one: 1 As and 1 Ga)", "farthest_move_of_the_struck_atom_Å": 1.1, "most_kinetic_energy_of_another_atom_eV": 13.5, "stored_energy_eV": 5.51, "fs": 805, "steps": 149, "drift_in_energy_as_percent_of_the_kick": -1.8}], "course_of_the_weakest_damaging_kick_in_r²SCAN": {"kick_eV": 13.1, "columns": ["fs", "the struck atom's distance from its site, Å", "its kinetic energy, eV", "the cell's potential energy, eV"], "rows": [[6.78, 0.4, 12.01, 1.06], [8.73, 0.51, 11.08, 1.95], [12.93, 0.73, 7.74, 4.9], [18.32, 0.93, 2.48, 7.72], [27.07, 1.02, 0.18, 3.59], [38.35, 0.96, 0.5, 2.52], [57.5, 0.79, 0.66, 4.49], [87.9, 0.55, 0.23, 8.38], [131.0, 0.36, 0.04, 9.28], [196.89, 0.57, 0.1, 10.19], [294.39, 0.74, 0.08, 9.24], [436.89, 0.26, 0.13, 8.79], [654.39, 0.73, 0.04, 7.8], [976.89, 0.48, 0.02, 5.88]], "highest_potential_energy": {"eV": 10.21, "as_percent_of_the_kick": 78, "fs": 189.4, "the_struck_atom's_distance_from_its_site_Å": 0.54}, "most_kinetic_energy_of_another_atom": {"element": "As", "eV": 9.91, "fs": 33.9}, "closest_approaches_Å": {"As–As": 2.13, "As–Ga": 1.69, "As–In": 2.43, "Ga–Ga": 2.18, "Ga–In": 2.48, "In–In": 2.65}, "error_of_the_PAW_files_for_two_free_atoms_that_close_as_percent_of_the_kick": {"As–As": -0.2, "As–Ga": 1.0, "Ga–Ga": 0.0}}, "what_it_leaves_in_r²SCAN": {"kick_eV": 13.1, "the_struck_atom_ends": "on its own site, 0.2 Å from its start", "empty_sites": [], "atoms_out_of_place": 2, "those_atoms": [{"atom": "another As (number 127)", "moved_Å": 2.47, "nearest_site": "Ga", "from_that_site_Å": 1.32, "neighbours_Å": [["Ga", 2.38], ["As", 2.46], ["As", 2.48], ["In", 3.02]]}, {"atom": "another Ga (number 5)", "moved_Å": 1.87, "nearest_site": "As", "from_that_site_Å": 1.17, "neighbours_Å": [["As", 2.38], ["Ga", 2.49], ["As", 2.62], ["In", 2.63]]}], "atoms_that_took_a_like_atom's_site": 1, "stored_energy_eV": 3.52, "stored_as_percent_of_the_kick": 27}, "what_the_weakest_kick_that_empties_a_site_leaves_in_r²SCAN": {"kick_eV": 15.7, "the_struck_atom_ends": "on its own site, 0.4 Å from its start", "empty_sites": [{"element": "As", "from_the_struck_atom's_site_Å": 2.48}], "atoms_out_of_place": 2, "those_atoms": [{"atom": "another As (number 7)", "moved_Å": 8.43, "nearest_site": "Ga", "from_that_site_Å": 1.45, "from_the_nearest_empty_site_or_its_periodic_image_Å": 8.43, "shares_that_site_with_number": 13, "neighbours_Å": [["Ga", 2.34], ["As", 2.44], ["As", 2.44], ["In", 3.24]]}, {"atom": "another Ga (number 13)", "moved_Å": 1.03, "nearest_site": "Ga", "from_that_site_Å": 1.03, "from_the_nearest_empty_site_or_its_periodic_image_Å": 7.19, "shares_that_site_with_number": 7, "neighbours_Å": [["As", 2.34], ["As", 2.36], ["As", 2.39]]}], "atoms_that_took_a_like_atom's_site": 0, "stored_energy_eV": 5.38, "stored_as_percent_of_the_kick": 34}, "energies_by_method": {"about": "Single points in VASP, without spin, on the r²SCAN structures from the kick of 13.1 eV, each less the perfect cell's energy in the same method. They show how far the methods agree on the energies behind the threshold, and aren't thresholds themselves.", "potential_energy_of_its_highest_frame": {"r²SCAN": {"eV": 10.21}, "PBEsol": {"eV": 9.04, "percent_over_r²SCAN": -11.5}, "RPBE": {"eV": 9.55, "percent_over_r²SCAN": -6.5}, "HSE06": {"eV": 10.41, "percent_over_r²SCAN": 2.0}, "with_other_settings": {"r²SCAN on four k-points": {"eV": 10.08, "percent_over_r²SCAN": -1.2}, "r²SCAN at 500 eV, with the PAW files In_d_GW, Ga_d_GW, As_GW": {"eV": 10.18, "percent_over_r²SCAN": -0.3}}, "the_methods_agree_on_its_sign": true}, "energy_stored_in_the_relaxed_damage": {"r²SCAN": {"eV": 3.52}, "PBEsol": {"eV": 3.06, "percent_over_r²SCAN": -13.2}, "RPBE": {"eV": 3.15, "percent_over_r²SCAN": -10.6}, "HSE06": {"eV": 3.6, "percent_over_r²SCAN": 2.2}, "with_other_settings": {"r²SCAN on four k-points": {"eV": 3.48, "percent_over_r²SCAN": -1.3}, "r²SCAN at 500 eV, with the PAW files In_d_GW, Ga_d_GW, As_GW": {"eV": 3.52, "percent_over_r²SCAN": -0.1}}, "the_methods_agree_on_its_sign": true}, "spin": "In r²SCAN, a start from parallel moments on the atoms around the damage finds no lower state with spin."}, "projectiles_from_r²SCAN's_threshold_for_any_damage": {"about": "The least energy with which each could hand a free atom of this element 12.5 eV, in one head-on collision. These aren't a real ion's thresholds: it loses energy on its way in and pushes on several atoms at once, but in a compound can hand on more by way of another element's atom.", "ions_eV": {"H": 222.0, "He": 60.9, "B": 26.9, "F": 18.6, "Ar": 13.5, "As": 12.5, "Xe": 13.8}, "electron_keV": 306.0}, "structures": {"about": "Lengths are in Å, positions are Cartesian, and atoms are counted from 0.", "primitive_cell": {"symbols": ["In", "Ga", "As", "As"], "cell": [[4.1531, 0.0, 0.0], [0.0, 4.1531, 0.0], [0.0, 0.0, 5.9211]], "positions": [[0.0, 0.0, 0.0], [2.0765, 2.0765, 2.9606], [0.0, 2.0765, 1.5979], [2.0765, 0.0, 4.3232]]}, "struck_atom_of_the_primitive_cell": 1, "supercell_in_primitive_vectors": [[3, 0, 2], [0, 3, 2], [-3, 0, 2]], "struck_atom_of_the_supercell": {"number": 1, "starts_at": [-6.23, 2.077, 14.803]}, "supercell_after_the_kick_of_13.1_eV": {"symbols": ["In", "Ga", "As", "As", "In", "Ga", "As", "As", "In", "Ga", "As", "As", "In", "Ga", "As", "As", "In", "Ga", "As", "As", "In", "Ga", "As", "As", "In", "Ga", "As", "As", "In", "Ga", "As", "As", "In", "Ga", "As", "As", "In", "Ga", "As", "As", "In", "Ga", "As", "As", "In", "Ga", "As", "As", "In", "Ga", "As", "As", "In", "Ga", "As", "As", "In", "Ga", "As", "As", "In", "Ga", "As", "As", "In", "Ga", "As", "As", "In", "Ga", "As", "As", "In", "Ga", "As", "As", "In", "Ga", "As", "As", "In", "Ga", "As", "As", "In", "Ga", "As", "As", "In", "Ga", "As", "As", "In", "Ga", "As", "As", "In", "Ga", "As", "As", "In", "Ga", "As", "As", "In", "Ga", "As", "As", "In", "Ga", "As", "As", "In", "Ga", "As", "As", "In", "Ga", "As", "As", "In", "Ga", "As", "As", "In", "Ga", "As", "As", "In", "Ga", "As", "As", "In", "Ga", "As", "As", "In", "Ga", "As", "As", "In", "Ga", "As", "As"], "cell": [[12.4592, 0.0, 11.8422], [0.0, 12.4592, 11.8422], [-12.4592, 0.0, 11.8422]], "positions": [[-8.37, -0.09, 11.78], [-6.33, 2.23, 14.67], [-8.42, 1.96, 13.34], [-6.27, 0.12, 16.09], [-8.44, 4.08, 11.81], [-6.92, 4.56, 15.31], [-8.35, 5.96, 13.61], [-6.11, 8.36, 16.23], [-8.16, 4.25, 17.61], [-6.27, 6.25, 20.75], [-8.33, 6.2, 19.38], [-6.24, 4.15, 22.08], [-8.31, 8.23, 17.74], [-6.23, 10.39, 20.72], [-8.29, 10.35, 19.31], [-6.23, 8.32, 22.1], [-4.14, 0.05, 5.94], [-2.08, 2.09, 8.92], [-4.16, 2.11, 7.55], [-2.05, 0.02, 10.28], [-4.15, -0.02, 11.83], [-2.08, 2.03, 14.77], [-4.16, 2.05, 13.43], [-2.1, -0.02, 16.16], [-4.21, 0.05, 17.71], [-2.13, 2.12, 20.64], [-4.22, 2.19, 19.23], [-2.1, 0.04, 22.02], [-4.19, 4.14, 11.89], [-1.86, 6.26, 14.78], [-3.93, 6.28, 13.47], [-1.99, 4.15, 16.1], [-3.97, 4.41, 17.75], [-2.05, 6.26, 20.77], [-4.14, 6.36, 19.44], [-2.1, 4.15, 22.07], [-4.15, 8.36, 11.85], [-2.04, 10.4, 14.82], [-4.11, 10.43, 13.43], [-2.03, 8.33, 16.18], [-4.05, 8.45, 17.85], [-2.02, 10.41, 20.77], [-4.11, 10.49, 19.44], [-2.05, 8.33, 22.12], [-4.15, 8.31, 23.69], [-2.08, 10.37, 26.63], [-4.16, 10.38, 25.29], [-2.08, 8.29, 28.0], [-0.02, 0.01, -0.05], [2.03, 2.05, 2.95], [-0.03, 2.06, 1.58], [2.07, -0.02, 4.33], [0.01, -0.01, 5.95], [2.1, 2.09, 8.85], [-0.02, 2.06, 7.55], [2.11, 0.0, 10.24], [0.04, 0.0, 11.85], [2.09, 2.06, 14.81], [0.02, 2.08, 13.44], [2.08, -0.02, 16.17], [-0.02, -0.03, 17.74], [2.05, 2.05, 20.69], [-0.03, 2.05, 19.32], [2.04, -0.05, 22.02], [-0.05, 4.12, 5.94], [2.06, 6.22, 8.89], [-0.01, 6.21, 7.52], [2.08, 4.14, 10.24], [0.01, 4.14, 11.83], [2.16, 6.23, 14.81], [0.14, 6.25, 13.39], [2.1, 4.15, 16.16], [0.04, 4.15, 17.78], [2.08, 6.23, 20.73], [0.0, 6.24, 19.36], [2.01, 4.12, 22.02], [-0.03, 4.13, 23.67], [1.97, 6.1, 26.63], [-0.07, 6.21, 25.27], [2.01, 4.08, 28.06], [0.02, 8.34, 11.82], [2.08, 10.38, 14.8], [0.0, 10.41, 13.42], [2.1, 8.3, 16.17], [0.04, 8.32, 17.78], [2.13, 10.35, 20.78], [0.05, 10.37, 19.41], [2.15, 8.26, 22.17], [0.03, 8.3, 23.71], [2.09, 10.34, 26.67], [0.02, 10.38, 25.29], [2.08, 8.23, 27.97], [0.01, 8.27, 29.58], [2.07, 10.35, 32.5], [-0.02, 10.35, 31.17], [2.08, 8.31, 33.91], [4.16, 0.03, 5.91], [6.19, 2.12, 8.81], [4.15, 2.16, 7.42], [6.23, 0.03, 10.21], [4.17, -0.05, 11.84], [6.23, 2.08, 14.81], [4.16, 2.04, 13.44], [6.24, 0.0, 16.18], [4.16, -0.01, 17.76], [6.22, 2.09, 20.75], [4.15, 2.07, 19.36], [6.22, -0.01, 22.09], [4.15, 4.12, 11.84], [6.24, 6.24, 14.81], [4.19, 6.21, 13.43], [6.23, 4.16, 16.17], [4.16, 4.15, 17.78], [6.23, 6.22, 20.75], [4.16, 6.23, 19.37], [6.18, 4.16, 22.14], [4.15, 8.29, 11.84], [6.22, 10.44, 14.81], [4.14, 10.35, 13.44], [6.23, 8.34, 16.16], [4.18, 8.31, 17.77], [6.22, 10.38, 20.74], [4.17, 10.4, 19.36], [6.21, 8.28, 22.13], [4.22, 8.11, 23.86], [6.28, 10.41, 26.61], [4.18, 10.32, 25.29], [7.29, 6.16, 27.43], [8.3, 0.03, 11.81], [10.37, 2.08, 14.8], [8.3, 2.08, 13.44], [10.4, 0.01, 16.19], [8.29, 4.15, 11.84], [10.34, 6.22, 14.8], [8.29, 6.23, 13.43], [10.35, 4.15, 16.17], [8.29, 4.17, 17.78], [10.38, 6.24, 20.72], [8.29, 6.25, 19.37], [10.36, 4.19, 22.12], [8.3, 8.33, 17.76], [10.36, 10.4, 20.7], [8.28, 10.43, 19.34], [10.38, 8.32, 22.08]]}}, "run_times": ["r²SCAN relaxation of the crystal's own cell in VASP (4 atoms): 435 s on 16 vCPUs (Intel Xeon).", "r²SCAN relaxation in VASP (144 atoms): 983 s on 32 vCPUs (AMD EPYC).", "a leg of a r²SCAN trajectory in VASP, 29 runs (144 atoms): 1,126 to 3,785 s each on 32 vCPUs (AMD EPYC, Intel Xeon).", "r²SCAN relaxation after a trajectory, in VASP, 4 runs (144 atoms): 814 to 3,904 s each on 32 vCPUs (AMD EPYC).", "single points in VASP (r²SCAN, PBEsol, RPBE), 3 runs (144 atoms): 597 to 1,047 s each on 32 vCPUs (AMD EPYC, Intel Xeon).", "single point in VASP (r²SCAN), 7 runs (144 atoms): 702 to 1,643 s each on 32 vCPUs (AMD EPYC, Intel Xeon).", "single points in VASP (r²SCAN, HSE06), 3 runs (144 atoms): 4,688 to 8,326 s each on 32 vCPUs (AMD EPYC, Intel Xeon).", "r²SCAN single point in VASP, with Bader's charges by critic2 (144 atoms): 457 s on 32 vCPUs (Intel Xeon)."]}